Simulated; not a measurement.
{"formula": "ZrNbGe", "space_group": "Pnma", "property": "relaxed structure and formation energy", "method": {"name": "r²SCAN", "program": "dft", "known_error": "On alloys and other crystals with few anions or none in our tests, it missed measured formation enthalpies by 0.05 eV per atom and volumes by 1.5% on average. Its competing phases and elements may have used any of our builds. Put on one zero, their energies agreed within 0.13 meV per atom in nine of ten, but about one magnetic run in fifty ended in another state."}, "notes": ["A learned potential took the relaxation's first steps, and DFT finished it. No distortion of lower symmetry was looked for, except any that an order of spins or orbitals brings, so the crystal may be unstable against one.", "The hull is built from a list of measured and predicted phases of these elements, in the same method. Most of those were relaxed by a learned potential and then loosely by DFT, which in a few left the potential's cell as it was.", "In our tests the cohesive energies of 22 transition metals missed by 0.4 eV per atom on average, and a compound carries its elements' errors in proportion.", "The states at the Fermi level are averaged over about 0.1 eV.", "The formation energy is relative to ω-Zr (lower in r²SCAN than its usual form), bcc Nb and diamond Ge."], "values": {"formation_energy_eV_per_atom": -0.763, "energy_above_hull_meV_per_atom": 14, "cohesive_energy_eV_per_atom": 6.1, "band_gap_eV": 0.0, "states_at_fermi_level_per_eV_per_atom": 0.51, "unenhanced_sommerfeld_coefficient_mJ_per_K2_per_mol_of_atoms": 1.21, "density_g_per_cm3": 7.64, "volume_Å3_per_atom": 18.6, "magnetic_order": "none", "dimensions_of_bonding": 3, "is_polar": false, "nearest_neighbours_Å": {"Nb–Ge": 2.66, "Zr–Ge": 2.8}, "neighbours": {"Zr": "5 Ge (2 at 2.80, 2 at 2.86 and 1 at 2.99 Å), 6 Nb at 3.06 to 3.54 Å and 4 Zr (2 at 3.46 and 2 at 3.67 Å)", "Nb": "4 Ge (2 at 2.66, 1 at 2.73 and 1 at 2.78 Å), 2 Nb at 2.77 Å and 6 Zr at 3.06 to 3.54 Å", "Ge": "4 Nb (2 at 2.66, 1 at 2.73 and 1 at 2.78 Å) and 5 Zr (2 at 2.80, 2 at 2.86 and 1 at 2.99 Å)"}, "shortest_distances_of_other_pairs_Å": {"Ge–Ge": 3.67}, "lowest_mixture_of_other_formulas": [{"formula": "Zr3Nb2Ge3", "space_group": "P6_3/mcm", "share_of_atoms": 0.889, "formation_energy_eV_per_atom": -0.804, "structure_is_from": "Alexandria"}, {"formula": "Nb", "share_of_atoms": 0.111}], "energy_above_that_mixture_meV_per_atom": -48}, "structure": {"cell": {"a": 7.061, "b": 3.669, "c": 8.615}, "sites": [["Zr", "4c", 0.05, 0.25, 0.1652], ["Nb", "4c", 0.1287, 0.25, 0.5575], ["Ge", "4c", 0.248, 0.25, 0.8585]], "relaxed_in": "r²SCAN", "before_relaxation": {"source": "a calculated one, made by putting other elements into a structure from the Materials Project or the Crystallography Open Database and relaxing it with the learned potential PET-OMat", "space_group": "Pnma", "cell": {"a": 7.143, "b": 3.641, "c": 8.665}, "sites": [["Zr", "4c", 0.0503, 0.25, 0.1642], ["Nb", "4c", 0.1276, 0.25, 0.5603], ["Ge", "4c", 0.2496, 0.25, 0.8591]]}}, "notes_on_the_results": {"notes": ["The crystal lies 14 meV per atom above another structure of this formula, one built by analogy with a form of ZrVGe, in space group I4/mmm. That structure has a formation energy of −0.777 eV per atom and 18.6 Å³ per atom, and is listed with 6 atoms in its primitive cell. On its own mesh of k-points, that structure's gap is zero in r²SCAN.", "No lower state came from starting with parallel or opposed spins."]}, "run_times": {"relaxation_and_ground_state": ["The learned potential PET-MAD, first guess at the structure, which DFT may not use (12 atoms): 11 s on 4 vCPUs (AMD EPYC).", "r²SCAN single point, 13 runs: from 7 s (12 atoms, 40 k-points, spin-polarised) to 89 s (24 atoms, 80 k-points, spin-polarised, light settings) on 4 vCPUs, summing to 6.5 min.", "r²SCAN relaxation (12 atoms, 168 k-points, 6 steps): 20 s on 4 vCPUs (Intel Xeon 6975P-C).", "r²SCAN single point with band energies (12 atoms, 192 k-points, bands at 198 k-points): 36 s on 4 vCPUs (Intel Xeon Platinum 8488C).", "Together these used 31 vCPU-minutes."]}}